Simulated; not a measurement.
{"formula": "AgV2AsO8", "space_group": "P-3m1", "property": "band gap under pressure", "method": {"name": "r²SCAN, from cells of slightly less and more volume with the shape and atoms relaxed, at 0 K", "program": "dft", "known_error": "In our tests of r²SCAN on nine mostly stiff crystals without moments, the gap's dE/d ln V was on average 1.0 eV from the measured one and its dE/dP 7 meV per GPa, though a soft crystal's error per GPa can be many times that."}, "notes": ["The remaining notes are on the crystal's structure and ground state.", "r²SCAN puts Cu's and Ag's filled d levels too high, so such a compound's gap is typically 0.8 to 1.5 eV too narrow, and can close."], "caution": "Some of these results are doubtful; see the notes after them.", "structure": {"cell": {"a": 5.394, "c": 6.414}, "sites": [["Ag", "1a", 0, 0, 0], ["V", "2d", "1/3", "2/3", 0.2483], ["As", "1b", 0, 0, 0.5], ["O", "2d", "1/3", "2/3", -0.001], ["O", "6i", 0.1549, 0.8451, 0.3313]], "relaxed_in": "r²SCAN", "starting_structure": "a calculated one from the Alexandria database"}, "values": {"gap_slope_with_pressure_meV_per_GPa": -66.2, "gap_slope_with_log_volume_eV": 4.1, "least_direct_gap_slope_with_log_volume_eV": 3.91, "hydrostatic_bulk_modulus_GPa": 61.9}, "ground_state": {"method": "r²SCAN", "program": "dft", "energy_above_hull_meV_per_atom": 82, "band_gap_eV": 2.16, "magnetic_order": "none"}, "notes_on_the_results": {"notes": ["With 2% less and more volume (steps of 0.02 in ln V), and the shape and atoms relaxed, the pressure changes by +1.33 and −1.14 GPa, which is a bulk modulus of 61.9 GPa. Each 1% of volume changes a by 0.15% and c by 0.69%.", "The r²SCAN gap changes by −82 meV when squeezed and by +82 meV when stretched, so dE/d ln V is 4.10 eV and dE/dP is −66.2 meV per GPa.", "The least direct gap changes by −77 meV when squeezed and by +79 meV when stretched, so its dE/d ln V is 3.91 eV and its dE/dP is −63.2 meV per GPa.", "A small strain leads to a lower energy, so the structure may be unstable, and these results are for it with its symmetry kept."]}, "run_times": {"this_property": ["r²SCAN relaxation in a fixed cell, 5 runs (12 atoms, 288 k-points): from 7 s (1 step) to 11 s (5 steps) on 16 vCPUs (AMD EPYC), summing to 44 s.", "r²SCAN single point with band energies, 3 runs (12 atoms, 72 k-points): from 8 s (bands at 24 k-points) to 10 s (bands at 44 k-points) on 4 vCPUs (AMD EPYC), summing to 27 s.", "Together these used 14 vCPU-minutes."]}}